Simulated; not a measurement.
{"formula": "Ti2Au6Zn", "space_group": "C2/m", "property": "electric field gradients and quadrupole couplings", "method": {"name": "r²SCAN", "program": "dft", "known_error": "These runs use's own PAW data, which differ from the ground state's."}, "notes": ["The gradients are for atoms at rest. Vzz is the tensor's principal value of largest size. A coupling is the size of eQVzz/h, for the isotope's tabulated quadrupole moment Q (Stone, IAEA, INDC(NDS)-0833, 2021). A site's number counts its element's sites in the structure's order.", "Spin–orbit coupling is left out, which can move the gradients at and beside Au. In our tests it moved some heavy elements' by next to nothing, and Bi's in Bi₂Se₃ by over half."], "caution": "Some of these results are doubtful; see the notes after them.", "structure": {"cell": {"a": 4.841, "b": 14.732, "c": 4.843, "beta": 119.02}, "sites": [["Ti", "4g", 0, 0.1634, 0], ["Au", "4i", 0.3243, 0, 0.1698], ["Au", "8j", 0.167, 0.3327, 0.3293], ["Zn", "2c", 0, 0, 0.5]], "relaxed_in": "r²SCAN", "starting_structure": "a calculated one from the Alexandria database"}, "values": {"sites": {"Ti": {"Vzz_1e21_V_per_m2": -1.6, "asymmetry": 0.79, "isotope": "49Ti", "quadrupole_coupling_size_MHz": 9.55, "highest_NQR_line_MHz": 1.91}, "Au1": {"Vzz_1e21_V_per_m2": -12.1, "asymmetry": 0.73, "Vzz_axis": "along its bonds to Au and Zn", "isotope": "197Au", "quadrupole_coupling_size_MHz": 159, "highest_NQR_line_MHz": 86.5}, "Au2": {"Vzz_1e21_V_per_m2": -11.2, "asymmetry": 0.62, "Vzz_axis": "at 82° to its shortest bond (to Ti)", "isotope": "197Au", "quadrupole_coupling_size_MHz": 148, "highest_NQR_line_MHz": 78.8}, "Zn": {"Vzz_1e21_V_per_m2": 0.91, "asymmetry": 0.82, "isotope": "67Zn", "quadrupole_coupling_size_MHz": 2.67, "highest_NQR_line_MHz": 0.728}}}, "ground_state": {"method": "r²SCAN", "program": "dft", "energy_above_hull_meV_per_atom": 39, "magnetic_order": "none"}, "notes_on_the_results": {"notes": ["By Löwdin's projections in the DFT code, Au1's d orbitals hold 9.71 electrons, and dxy + dx²−y² − (dxz + dyz)/2 − dz² is +0.01, with z along the axis of Vzz; Au2's d orbitals hold 9.63 electrons, and dxy + dx²−y² − (dxz + dyz)/2 − dz² is +0.03, with z along the axis of Vzz. These counts move charge from anions to cations, so they compare only between sites with like neighbours, and to about 0.03 electron. A positive imbalance makes Vzz more positive, but uneven p orbitals, which aren't counted, often outweigh it.", "The gradient at Au1 and Au2 is less sure than the known error says. Those of linear gold(I) were 11 to 38% too small, and those of square-planar gold(III) up to 1.9 mm/s off, most of all where the measured one is near zero.", "At Ti and Zn, a coarser mesh of k-points may change the gradient by up to a quarter, or by 0.04 × 10²¹ V/m² where it is small.", "Where the asymmetry is near 1, Vzz's sign and axis say little."]}, "run_times": {"this_property": ["r²SCAN single point with electric field gradients (9 atoms, 3,024 k-points): 2.0 min on 16 vCPUs (Intel Xeon).", "r²SCAN single point with electric field gradients on a coarser k-mesh as a check (9 atoms, 1,404 k-points): 2.8 min on 4 vCPUs (Intel Xeon).", "r²SCAN single point (9 atoms, 600 k-points): 19 s on 16 vCPUs (AMD EPYC).", "Together these used 49 vCPU-minutes."]}}